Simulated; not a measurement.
{"formula": "NbPdGa", "space_group": "I4mm", "property": "orbital make-up of the electronic states", "method": {"name": "r²SCAN, with Löwdin's projections of the states", "program": "our DFT code", "known_error": "In our tests on 61 crystals, our DFT code and VASP agreed within 0.05 eV on a centre and 1 point on a share nine times in ten, but another choice of orbitals often changes a share by 10 to 60% of itself, and typically moves a centre by 0.1 eV, or by 0.3 for an early metal's d and 0.7 for a metal's p."}, "notes": ["Our DFT code projects the states on free atoms' orbitals, made orthogonal by Löwdin's method, and our own script averages over energy, so counts and shares are approximate.", "A shell's centre is the mean energy of the middle 80% of its filled states, over all its element's atoms, and its marks are the means around their 10% and 90% points. Its count includes its share of the bonds, so a formally empty shell has one too.", "Energies are from the Fermi level, and states are counted down to −12 eV, or −17 for Nb 4d, Ga 4s and Ga 4p. A shell may have gaps between its marks, so its centre is a mean and needn't be a level. Weight in a distant band can pull a mark far out, and the centre too.", "Densities of states are of both spins, and are converged to about 5%, except beside narrow peaks and in dips. Those at the Fermi level are averaged over about 0.1 eV, so beside a steep edge they take in its tail.", "The rest of the states lies in shells that aren't named, such as most elements' outer s, or in no orbital, as between the atoms. Most metals' empty p shells aren't projected on, so their neighbours' counts and shares take in part of that weight."], "values": {"filled_shells": {"Nb 4d": {"electrons_per_atom": 4.3, "centre_eV": -2.34, "lower_mark_eV": -5.3, "upper_mark_eV": -0.7}, "Pd 4d": {"electrons_per_atom": 9.2, "centre_eV": -3.81, "lower_mark_eV": -5.4, "upper_mark_eV": -2.0}, "Ga 4s": {"electrons_per_atom": 1.0, "centre_eV": -7.52, "lower_mark_eV": -10.0, "upper_mark_eV": -3.1}, "Ga 4p": {"electrons_per_atom": 2.2, "centre_eV": -3.94, "lower_mark_eV": -8.0, "upper_mark_eV": -1.2}}, "states_at_the_fermi_level_per_eV_per_atom": 0.4, "mean_states_per_eV_per_atom_in_ranges_from_the_fermi_level": {"−1.5 to 0 eV": 0.6, "−0.3 to 0 eV": 0.35, "0 to 0.3 eV": 0.41, "0 to 1.5 eV": 0.5}, "shares_at_the_fermi_level_percent": {"Nb 4d": 49, "Pd 4d": 26, "Ga 4p": 11, "Ga 4s": 4, "the rest": 9}, "states_at_the_fermi_level_per_eV_per_atom_of_its_element": {"Nb 4d": 0.59, "Pd 4d": 0.31, "Ga 4s": 0.043, "Ga 4p": 0.14}}, "structure": {"cell": {"a": 2.907, "c": 11.008}, "sites": [["Nb", "2a", 0, 0, 0], ["Pd", "2a", 0, 0, 0.3168], ["Ga", "2a", 0, 0, 0.6704]], "relaxed_in": "r²SCAN", "starting_structure": "a calculated one from the Alexandria database"}, "ground_state": {"method": "r²SCAN", "program": "our DFT code", "energy_above_hull_meV_per_atom": 52, "magnetic_order": "none"}, "notes_on_the_results": {"notes": ["Within 1.5 eV of the Fermi level the density of states, per eV and atom and averaged over about 0.1 eV, is highest (1.18) at −1.15 eV. It stays above half of that from −1.48 to −0.83 eV. Within 1.5 eV of the Fermi level it is lowest (0.28) at −0.35 eV."]}, "run_times": {"this_property": ["Our DFT code, r²SCAN single point with density of states (3 atoms, 13×13×13 k-mesh, 23×23×23 k-mesh for the density of states): 42 s on 4 vCPUs (AMD EPYC)."]}}